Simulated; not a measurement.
{"formula": "Tl2Hg2ZrI6", "space_group": "C2/m", "property": "orbital make-up of the electronic states", "method": {"name": "r²SCAN+rVV10, with Löwdin's projections of the states", "program": "our DFT code", "known_error": "In our tests on 61 crystals, our DFT code and VASP agreed within 0.05 eV on a centre and 1 point on a share nine times in ten, but another choice of orbitals often changes a share by 10 to 60% of itself, and typically moves a centre by 0.1 eV, or by 0.3 for an early metal's d and 0.7 for a metal's p."}, "notes": ["Our DFT code projects the states on free atoms' orbitals, made orthogonal by Löwdin's method, and our own script averages over energy, so counts and shares are approximate.", "A shell's centre is the mean energy of the middle 80% of its filled states, over all its element's atoms, and its marks are the means around their 10% and 90% points. Its count includes its share of the bonds, so a formally empty shell has one too.", "Energies are from the valence-band top, and states are counted down to −17 eV. A shell may have gaps between its marks, so its centre is a mean and needn't be a level. Weight in a distant band can pull a mark far out, and the centre too.", "The shares of the highest filled and the lowest empty state are means over any states that are degenerate with them. Those within 0.3 eV can differ, since a flatter band nearby can outweigh that state.", "These states are calculated without spin–orbit coupling, which would split Hg 5d, I 5p and Tl 6p.", "The remaining notes are on the crystal's structure and ground state.", "The gap of a halide in r²SCAN+rVV10 is typically 25 to 35% too narrow, by our tests.", "With spin–orbit coupling a gap in r²SCAN+rVV10 is usually too narrow, so it needn't be nearer the real one than the gap without."], "caution": "Some of these results are doubtful; see the notes after them.", "structure": {"cell": {"a": 7.51, "b": 15.753, "c": 8.514, "beta": 119.18}, "sites": [["Tl", "4g", 0, 0.3193, 0], ["Hg", "4h", 0, 0.1816, 0.5], ["Zr", "2a", 0, 0, 0], ["I", "4i", 0.212, 0, 0.7955], ["I", "8j", 0.2643, 0.1283, 0.2385]], "relaxed_in": "r²SCAN+rVV10", "starting_structure": "a calculated one from the Alexandria database"}, "values": {"filled_shells": {"Tl 6s": {"electrons_per_atom": 2.0, "centre_eV": -4.82, "lower_mark_eV": -5.8, "upper_mark_eV": -1.4}, "Tl 6p": {"electrons_per_atom": 1.0, "centre_eV": null, "lower_mark_eV": null, "upper_mark_eV": -1.4}, "Hg 5d": {"electrons_per_atom": 10.0, "centre_eV": -5.04, "lower_mark_eV": -5.1, "upper_mark_eV": -4.9}, "Zr 4d": {"electrons_per_atom": 2.7, "centre_eV": null, "lower_mark_eV": null, "upper_mark_eV": -1.1}, "I 5p": {"electrons_per_atom": 5.2, "centre_eV": -2.37, "lower_mark_eV": -4.0, "upper_mark_eV": -1.1}}, "shares_within_0.3_eV_of_the_valence_band_top_percent": {"I 5p": 51, "Zr 4d": 3, "Tl 6s": 1, "Tl 6p": 1, "the rest": 44}, "shares_within_0.3_eV_of_the_conduction_band_bottom_percent": {"Zr 4d": 76, "I 5p": 14, "Tl 6p": 6, "the rest": 4}, "shares_of_the_highest_filled_state_percent": {"I 5p": 57, "Tl 6s": 2, "the rest": 41}, "shares_of_the_lowest_empty_state_percent": {"Zr 4d": 79, "I 5p": 9, "Tl 6p": 8, "the rest": 3}}, "ground_state": {"method": "r²SCAN+rVV10", "program": "our DFT code", "energy_above_hull_meV_per_atom": 98, "magnetic_order": "none"}, "notes_on_the_results": {"notes": ["Part of Tl 6p lies far down, among the s bands, which pull its lower mark down to −12.6 eV, and can pull its centre too, which comes out at −4.16 eV, so neither is given as a value.", "Part of Zr 4d lies far down, among the s bands, which pull its lower mark down to −8.1 eV, and can pull its centre too, which comes out at −2.98 eV, so neither is given as a value.", "The rest of the states lies in shells that aren't named, such as most elements' outer s, or in no orbital, as between the atoms. At the valence-band top it is so large that the named shells are a poor description. Most metals' empty p shells aren't projected on, so their neighbours' counts and shares take in part of that weight.", "The remaining notes are on the crystal's structure and ground state.", "The crystal's relaxation moved far from the starting structure.", "The crystal's strongest bonds, judged by their lengths, formed layers before its relaxation, and now form a three-dimensional network."]}, "run_times": {"this_property": ["Our DFT code, r²SCAN+rVV10 single point with density of states (11 atoms, 4×4×4 k-mesh, 648-point k-mesh for the density of states): 70 s on 16 vCPUs (Intel Xeon)."]}}